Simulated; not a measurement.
{"film": "amorphous Ga–Zn oxide (Ga:Zn = 1:5)", "defect": "an added H₂ molecule", "method": "Plane-wave PAW DFT in our DFT code, at the one k-point (¼, ¼, ¼) and at the film's own fixed lattice. r²SCAN found the structures, with the middle of a smooth cutoff at 330 eV in the searches and then at 540 eV. HSE06, DD-PBE0 and HISS are single points at those structures, at 510 eV. DD-PBE0 has 1/ε∞ = 0.288 of exact exchange, by the film's calculated ε∞, and HISS is a double range-separated hybrid. An even number of electrons was relaxed without spin, and then tested for a lower magnetic state in r²SCAN, but in the hybrids only at saddles with a narrow gap. \"HSE06, relaxed\" is no single point, but has each structure converged again in HSE06. At each charge DFT relaxed starting structures about the site, and for a full shell that stayed there a learned potential proposed more. The lowest form at the site was taken, which needn't be the lowest in the cell. Where hops were searched, it then settled, step by step, into any lower minimum that it reaches with its electrons kept, either over less than 0.2 eV or, if that minimum is no hop away, by a way no higher than its lowest hop. Values are for the settled form unless they say otherwise. Only intact H₂ was searched, and a split pair may lie lower. Its turning is treated as a harmonic vibration, which is crude in a wide void. A formation energy has the Fermi level at the conduction edge, counts O from ½O₂ and H from ½H₂ at rest, and has Kumagai and Oba's correction for a charge's images. A level (q/q′) is the Fermi level at which those charges tie. Levels are counted from the same method's conduction edge in the perfect cell, with its atoms at rest, so a negative one is in the gap and a positive one in the band. A hop moves an O or H by over 1.5 Å to another site, or changes what an H is bonded to. It keeps any trapped electrons at every minimum and saddle on its way, and in r²SCAN has a barrier back of at least 0.15 eV. Its barrier is r²SCAN's highest saddle over the start, with no zero-point energy or correction for images. Where it has several, those within 0.1 eV of that one were tested too, and some lower ones, as where its prefactor is large. Its rate adds the waiting time over any of them that lengthens the wait by a quarter or more in some method. An untested one may still be the slowest. A rate is along that one way, and counts no time in any minimum but the start. A hop's end may fall further. A single hop may be undone, so these aren't the activation energies of diffusion. Rates are from harmonic transition-state theory with quantum modes and no thermal expansion, times Skodje and Truhlar's tunnelling factor for a parabolic barrier. A prefactor is one saddle's rate divided by exp(−barrier/kT), so it includes the zero-point energy, which the barrier leaves out. Every method's rate has r²SCAN's prefactor, in which any other mode within 15 cm⁻¹ of zero counts as 15. A site that has no such form, as one that traps nothing, has no value. A hop is a site's lowest of its sort in r²SCAN, even where the defect would sooner ionise. A site has no value where none of that sort was converged, and may have none where its search suggests a lower one, so those that have one needn't be typical. Nor has it one in a method in which the hop is shallow, with a filled level at its start or a counted saddle over the conduction edge or within 0.3 eV of it. Two sites of a cell that give the same values, as where they lead to one form, count once. Each quantity is over the sites that have it in all the methods shown, and a method that lacks over a fifth of its sites isn't shown. Sites are grouped by the metals about the vacant site, the hydroxyl's O or the hydride, and for a level about the O that was taken out.", "film's_making": "The film is modelled by 7 cubic, periodic and stoichiometric cells of 150 atoms, with no surface and no hydrogen of their own. A learned potential cooled each from a melt, at 30 K/ps from 1,900 to 700 K, at no pressure. Most compositions were cooled more slowly, but those like this one then tend to crystallise. 1 more of this film's cells was dropped for beginning to crystallise. r²SCAN relaxed the cells to zero pressure, though a cube keeps a shear stress of about 1 GPa, and aged them: it put a vacancy (neutral, and +2) or a proton at each O, or a hydride beside each metal atom, relaxed, undid that and relaxed again, and kept any form that was over 0.04 eV lower with no O–O or metal–metal bond. A wider search can still find lower ones. A sputtered or ALD film isn't made so, and its structure may differ.", "known_errors": {"levels": "At 34 sites r²SCAN's search was repeated with twice the effort and another seed. Of their 60 forms, 49 kept their energy within 0.05 eV. Seven came out lower, by up to 0.4 eV (about 30% of r²SCAN's gap), and four higher, by up to 0.75. Forms in five compositions were relaxed again in cells eight times as large, in r²SCAN at the lower cutoff and with no new search. Some bare vacancies then gave their electrons to the band, and fell by 0.4 to 1.5 eV (30% of r²SCAN's gap or more), so the small cell can hold forms that a film wouldn't. They were all three neutral ones whose filled level lay within 0.3 eV of the conduction edge, three of 13 from there to 0.7, and seven of nine at +1 within 0.6, but none of 13 deeper forms. With electrons kept at the defect, 39 levels moved by 0.05 eV (root mean square; 4% of that gap), and 81 formation energies by 0.06, but 20 others, in which more than five atoms move over 0.5 Å, by 0.18 (15%). At the same structures, 16 r²SCAN levels differed in VASP by 0.04 eV, and 40 formation energies by 0.07 (root mean squares; 3 and 5% of the gap). From each method's conduction edge, 29 levels lay on average 0.57 eV higher in r²SCAN than in the RPA with G₀W₀'s edge, and 0.40 higher in HSE06 (19 and 14% of G₀W₀'s gap). DD-PBE0's and HISS's differed from the RPA's by 2 and 5% of it (root mean squares), though their gaps are 17% wider.", "hops": "At 34 sites r²SCAN's search was repeated with twice the effort and another seed. Of their 50 lowest barriers, 37 stayed within 0.05 eV. The rest moved by a median of 24%, and three several-fold, mostly as the defect began in another form. At the full cutoff and with opposite finite differences, 12 hops' r²SCAN prefactors moved by 0.08 of a decade (root mean square; 20%), but the harmonic approximation itself wasn't tested. Converged again in cells eight times as large, in r²SCAN at the lower cutoff, 61 barriers moved by 0.10 eV (root mean square; 12% of their mean), and most where the defect rearranges the film widely. Nine more had saddles whose filled level lay over r²SCAN's conduction edge or within 0.3 eV of it, and at least four of those ionised. Even with their electrons kept at the defect, the nine fell by 25% on average (17% in HSE06 at those structures), and two by over 75%. At the same structures, 31 r²SCAN barriers differed in VASP by 0.05 eV (root mean square; 6%). Against the RPA at the same structures, 36 barriers of defects with H were on average 12% lower in r²SCAN, and 7 to 8% in HSE06 and DD-PBE0, while HISS's scattered by 12%. For 24 of bare vacancies, the root mean square difference was 5% in HSE06 and DD-PBE0, 10% in r²SCAN and 14% in HISS."}, "lab_check": {"levels": "We found no measured energy of H₂ in such a film, so that is unchecked. In crystalline ZnO, r²SCAN's harmonic H–H stretch was 1.4% under the one that measured lines imply.", "hops": "We found no measured barrier or rate that is known to be this defect's, so these values are unchecked. Models of films' anneals and transistors' drift that were built on like calculations have missed their tests against measurements."}, "density_g/cm³": 5.27, "sites": "7 in 7 cells, each chosen beside its cell's widest void", "mean_gap_eV": {"r²SCAN": 1.33, "HSE06": 2.52, "DD-PBE0": 3.59, "HISS": 3.41, "HSE06, relaxed": 2.55}, "the formation energy at charge 0, where H₂ stays whole, in eV": {"sites": 7, "mean": {"r²SCAN": 0.05, "HSE06": 0.17, "DD-PBE0": 0.15, "HISS": 0.1, "HSE06, relaxed": 0.17}, "standard_deviation": {"r²SCAN": 0.09, "HSE06": 0.1, "DD-PBE0": 0.09, "HISS": 0.1, "HSE06, relaxed": 0.1}, "least": {"r²SCAN": -0.04, "HSE06": 0.06, "DD-PBE0": 0.05, "HISS": -0.02, "HSE06, relaxed": 0.06}, "most": {"r²SCAN": 0.17, "HSE06": 0.33, "DD-PBE0": 0.3, "HISS": 0.28, "HSE06, relaxed": 0.32}}, "the barrier of the lowest hop found at charge 0 (from H₂ to one H on metal and a hydroxyl), in eV": {"sites": 7, "mean": {"r²SCAN": 0.53, "HSE06": 0.53, "DD-PBE0": 0.55, "HISS": 0.62, "HSE06, relaxed": 0.54}, "standard_deviation": {"r²SCAN": 0.21, "HSE06": 0.22, "DD-PBE0": 0.22, "HISS": 0.25, "HSE06, relaxed": 0.22}, "least": {"r²SCAN": 0.26, "HSE06": 0.27, "DD-PBE0": 0.3, "HISS": 0.35, "HSE06, relaxed": 0.27}, "most": {"r²SCAN": 0.82, "HSE06": 0.84, "DD-PBE0": 0.87, "HISS": 0.97, "HSE06, relaxed": 0.84}}, "log10 of the rate per second of the lowest hop found at charge 0 (from H₂ to one H on metal and a hydroxyl), at 100 °C": {"sites": 7, "mean": {"r²SCAN": 5.6, "HSE06": 5.6, "DD-PBE0": 5.3, "HISS": 4.4, "HSE06, relaxed": 5.6}, "standard_deviation": {"r²SCAN": 2.8, "HSE06": 3.0, "DD-PBE0": 3.0, "HISS": 3.3, "HSE06, relaxed": 3.0}}, "log10 of the rate per second of the lowest hop found at charge 0 (from H₂ to one H on metal and a hydroxyl), at 250 °C": {"sites": 7, "mean": {"r²SCAN": 7.4, "HSE06": 7.4, "DD-PBE0": 7.2, "HISS": 6.5, "HSE06, relaxed": 7.4}, "standard_deviation": {"r²SCAN": 2.1, "HSE06": 2.2, "DD-PBE0": 2.3, "HISS": 2.5, "HSE06, relaxed": 2.2}}, "log10 of the rate per second of the lowest hop found at charge 0 (from H₂ to one H on metal and a hydroxyl), at 400 °C": {"sites": 7, "mean": {"r²SCAN": 8.4, "HSE06": 8.4, "DD-PBE0": 8.2, "HISS": 7.7, "HSE06, relaxed": 8.4}, "standard_deviation": {"r²SCAN": 1.7, "HSE06": 1.8, "DD-PBE0": 1.9, "HISS": 2.1, "HSE06, relaxed": 1.8}}, "the barrier of the lowest hop found at charge 0 (H₂ moves to another place), in eV": {"sites": 6, "mean": {"r²SCAN": 0.85, "HSE06": 0.85, "DD-PBE0": 0.86, "HISS": 0.88, "HSE06, relaxed": 0.85}, "standard_deviation": {"r²SCAN": 0.27, "HSE06": 0.28, "DD-PBE0": 0.28, "HISS": 0.33, "HSE06, relaxed": 0.27}, "least": {"r²SCAN": 0.55, "HSE06": 0.55, "DD-PBE0": 0.54, "HISS": 0.48, "HSE06, relaxed": 0.55}, "most": {"r²SCAN": 1.18, "HSE06": 1.19, "DD-PBE0": 1.21, "HISS": 1.32, "HSE06, relaxed": 1.19}}, "log10 of the rate per second of the lowest hop found at charge 0 (H₂ moves to another place), at 100 °C": {"sites": 6, "mean": {"r²SCAN": 0.4, "HSE06": 0.3, "DD-PBE0": 0.3, "HISS": 0.0, "HSE06, relaxed": 0.3}, "standard_deviation": {"r²SCAN": 4.1, "HSE06": 4.2, "DD-PBE0": 4.2, "HISS": 4.8, "HSE06, relaxed": 4.1}}, "log10 of the rate per second of the lowest hop found at charge 0 (H₂ moves to another place), at 250 °C": {"sites": 6, "mean": {"r²SCAN": 3.7, "HSE06": 3.7, "DD-PBE0": 3.7, "HISS": 3.5, "HSE06, relaxed": 3.7}, "standard_deviation": {"r²SCAN": 3.0, "HSE06": 3.1, "DD-PBE0": 3.1, "HISS": 3.5, "HSE06, relaxed": 3.1}}, "log10 of the rate per second of the lowest hop found at charge 0 (H₂ moves to another place), at 400 °C": {"sites": 6, "mean": {"r²SCAN": 5.6, "HSE06": 5.6, "DD-PBE0": 5.5, "HISS": 5.4, "HSE06, relaxed": 5.6}, "standard_deviation": {"r²SCAN": 2.4, "HSE06": 2.5, "DD-PBE0": 2.5, "HISS": 2.9, "HSE06, relaxed": 2.5}}}